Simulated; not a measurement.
{"formula": "MgP2", "space_group": "P4_32_12", "property": "point defect", "of": {"defect": "Se on P's site", "site": ["P", "8b", 0.0191, 0.0225, 0.6272]}, "method": {"name": "r²SCAN supercell at one k-point, searched from several starting structures in PBEsol, corrected for its size, and set against HSE06's band edges", "program": "VASP 6.6.1, with our DFT code for the band edges and the permittivity, and pydefect 0.10.1 for the correction"}, "notes": ["The remaining notes are on the crystal's structure and ground state.", "The gap in r²SCAN is typically 20 to 30% too narrow, by our tests."], "caution": "Some of these results are doubtful; see the notes after them.", "structure": {"cell": {"a": 5.31, "c": 19.639}, "sites": [["Mg", "8b", 0.1256, 0.3535, 0.1991], ["P", "8b", 0.0191, 0.0225, 0.6272], ["P", "8b", 0.196, 0.7199, 0.436]], "relaxed_in": "r²SCAN", "starting_structure": "a guess, made by putting other elements into another crystal's structure, and relaxing or resizing it with learned potentials"}, "values": {"host_band_gap_eV": 2.15, "stable_charges": [1, 0, -1], "transition_levels": [{"charges": "+1/0", "above_valence_band_eV": 1.45, "below_conduction_band_eV": 0.71}, {"charges": "0/-1", "above_valence_band_eV": 1.51, "below_conduction_band_eV": 0.64}], "formation_energy_with_fermi_level_at_valence_band_top_eV": {"+1": 0.72, "0": 2.17, "-1": 3.68}, "formation_energy_with_fermi_level_in_mid_gap_eV": 1.8, "growth_for_these_energies": {"favours_the_defect": "most", "chemical_potentials_from_elements_at_0_K_eV": {"Se": -1.7, "P": -0.19}, "in_equilibrium_with": ["the phases into which the crystal would decompose, in its place", "solid Mg₃P₂ from the Materials Project", "solid MgP₄ from the Materials Project", "solid MgSe from the Materials Project"]}, "unpaired_electrons": {"+1": 0, "0": 1, "-1": 0}, "capture_of_a_carrier": {"charge_before": 0, "captures": "hole", "zero_phonon_line_eV": 1.44, "relaxation_energy_eV": 0.71, "mean_phonon_energy_meV": 23, "huang_rhys_factor": 31.1, "classical_barrier_to_nonradiative_capture_eV": 0.19, "emission_peak_if_radiative_eV": 0.73, "emission_width_at_300_K_eV": 0.47}}, "ground_state": {"method": "r²SCAN", "program": "our DFT code", "energy_above_hull_meV_per_atom": 60, "magnetic_order": "none"}, "notes_on_the_results": {"notes": ["Charges from +1 to −1 were calculated, in a supercell of 96 atoms whose images lie 10.6 Å apart. There, at one mean-value k-point, away from Γ, VASP relaxed 13 defect structures with PBEsol, and then, with r²SCAN, the best at each charge that the defect held. A relaxation stops, often at its first step in the second functional, once it is predicted to gain under 4 meV more in the first or 8 meV in the second, and that gain is counted. One that runs out of steps may have up to 50 meV left. The size correction (after Kumagai and Oba) uses a static permittivity of 8.1 to 8.8 by axis. Of two sites it is on the one that is lowest at a charge of +1, by 0.04 eV in PBEsol. Its other charges were started only there, and on another site its levels may differ.", "Aligned by the mean electrostatic potential, HSE06's valence-band top lies 0.32 eV below r²SCAN's, and its conduction-band bottom 0.16 eV above r²SCAN's, whose gap is 1.67 eV with the supercell's settings. Unless it is said below, a deep level stays put while those edges move, so its depth changes by that edge's shift.", "At a charge of +1, it has 2 P at 2.29 to 2.39 Å and 2 Mg at 2.71 to 2.75 Å, where P had 2 P at 2.17 to 2.22 Å and 2 Mg at 2.57 Å. At a charge of 0, with one unpaired electron and 56% of the atoms' spin on one P, it has 2 P at 2.32 to 2.83 Å and 2 Mg at 2.59 Å, where P had 2 P at 2.17 to 2.22 Å and 2 Mg at 2.57 Å. At a charge of −1, it has 1 P at 2.30 Å and 2 Mg at 2.59 Å, where P had 2 P at 2.17 to 2.22 Å and 2 Mg at 2.57 Å (of which 1 P is now 3.56 Å away), and one P atom has moved 1.4 Å away from the defect's site.", "These energies put the crystal 60 meV per atom above its competing phases of other formulas, so it is taken as level with them, which narrows the chemical potentials' range or fixes them.", "At a charge of 0 the defect can capture a hole from the valence-band top, which frees 1.44 eV. The atoms then move, by 3.6 amu^½ Å in mass-weighted distance, and give 0.71 eV to phonons, so the emission peaks at 0.73 eV. By the forces that set off that motion, the phonons' mean energy is 23 meV, and so the Huang–Rhys factor is 31. That makes the band 0.30 eV wide at half its height in the cold, and 0.47 eV at 300 K. The two states' parabolas cross 0.19 eV up, which is the classical barrier to capture without light. Any error in HSE06's gap passes into these energies. Stiff modes rule the phonons' mean energy, so the Huang–Rhys factor is a lower bound. In our tests in GaN, this method's emission peaks were 0.15 to 0.9 eV too low.", "No growth is in equilibrium with so unstable a crystal. Its own atoms' chemical potentials are on average 0.06 eV higher than those that are used, and one element's may be many times that, which would shift the formation energies, but not the levels.", "The charge 0 is stable by only 0.03 eV, which is within this method's error, so it may not be stable at all. Only the nearest neighbours are listed, so longer bonds may be left out."], "on_the_method": {"known_error": "Twenty donors' levels were 0.15 eV from measured ones on average, but the seven deeper than 0.1 eV were 0.4 off and the worst 1.4; formation energies were 0.5 eV off for Schottky and Frenkel pairs, nearly all in halides, and a like calculation of neutral oxygen vacancies was 0.8 eV off."}}, "run_times": {"this_property": ["Our DFT code, r²SCAN single point (24 atoms, 18 k-points): 14 s on 4 vCPUs (AMD EPYC).", "Our DFT code, HSE06 single point with band energies (24 atoms, 18 k-points, bands at 3 k-points): 2.5 min on 16 vCPUs (Intel Xeon).", "Our DFT code, r²SCAN single point with band energies (24 atoms, 36 k-points, bands at 4 k-points): 16 s on 4 vCPUs (AMD EPYC).", "Our DFT code, r²SCAN DFPT Γ-point phonons, permittivity and Born charges with their ground state (24 atoms, 32 k-points, further k-points of its own for the field's response): 2.0 min on 16 vCPUs (AMD EPYC).", "pydefect, finite-size charge corrections, 14 runs: 2 to 3 s each on 4 vCPUs (AMD EPYC), summing to 39 s.", "Its runs, timed or not, include those on the perfect crystal, and any on an element, but not those behind its hull of competing phases."]}}